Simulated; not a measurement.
{"formula": "CuZnS2", "space_group": "P-4m2", "property": "plasma frequency and Fermi velocity", "method": {"name": "r²SCAN", "program": "The DFT code and BoltzTraP2 26.3.1", "known_error": "In our tests on 28 metals, its plasma frequencies missed the measured ones by 13% in the median and were mostly too high, most of all in the magnets Fe and FeSn, at 1.7 and 2.6 times the measured."}, "notes": ["BoltzTraP2 interpolated the bands from 252 irreducible k-points. The sums over the Fermi surface are at 300 K, without spin–orbit coupling. The plasma frequency is Drude's, unscreened. All electrons are taken to have one mean free path λ, which isn't calculated. Correlations that make electrons heavier are left out.", "These are the figures of the magnetic order that is given, and can change much with that order."], "caution": "The crystal's structure or ground state is in some doubt; see the notes after the results.", "structure": {"cell": {"a": 3.688, "c": 5.407}, "sites": [["Cu", "1a", 0, 0, 0], ["Zn", "1c", 0.5, 0.5, 0.5], ["S", "2g", 0, 0.5, 0.2423]], "relaxed_in": "r²SCAN", "starting_structure": "a calculated one from the Alexandria database"}, "values": {"plasma_frequency_eV": 3.65, "rms_fermi_velocity_1e5_m_per_s": 3.64, "resistivity_times_mean_free_path_1e-16_ohm_m2": 14.9, "lowest_plasma_frequency_eV": 2.97, "highest_plasma_frequency_eV": 3.95, "resistivity_times_mean_free_path_along_best_axis_1e-16_ohm_m2": 13.0, "resistivity_times_mean_free_path_along_worst_axis_1e-16_ohm_m2": 21.3, "spin_polarisation_of_current_percent": -3}, "ground_state": {"method": "r²SCAN", "program": "dft", "energy_above_hull_meV_per_atom": 64, "magnetic_order": "ferromagnetic", "kind_of_order_is_decided_in_this_method": false}, "notes_on_the_results": {"notes": ["The plasma frequency is 3.95 eV in the ab plane and 2.97 along c, with a root mean square of 3.65.", "The resistivity times λ is 13.0 × 10⁻¹⁶ Ω m² in the ab plane and 21.3 along c, with a harmonic mean of 14.9.", "The mean plasma frequency is 2.54 eV for the majority spin and 2.62 eV for the minority spin, which add in squares. In these sums the two spins have 0.38 and 0.33 states per eV and atom, with root-mean-square velocities of 3.45 and 3.84 × 10⁵ m/s. With one relaxation time, the current's spin polarisation is 3%, in favour of the minority spin.", "The remaining notes are on the crystal's structure and ground state.", "Another structure of this formula, one from Alexandria in space group R3m, lies 17 meV per atom below the crystal.", "The magnetic order is undecided, since the lowest states are too close to rank with confidence. DFT often gives a metal weak moments that the real one lacks, so this one's may not be real."]}, "run_times": {"this_property": ["r²SCAN single point with band energies, 3 runs (4 atoms, 2,916 k-points, spin-polarised): from 8 s (bands at 105 k-points) to 21 s (bands at 252 k-points) on 16 vCPUs, summing to 38 s.", "BoltzTraP2, band interpolation and Boltzmann transport, 2 runs (4 atoms, 6 bands): 4 s (105 irreducible k-points) and 5 s (252 irreducible k-points) on 4 vCPUs (AMD EPYC).", "Together these used 11 vCPU-minutes."]}}